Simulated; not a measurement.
{"formula": "LiSrGaP2", "space_group": "C2/m", "property": "spin–orbit splittings at the band edges", "method": {"name": "r²SCAN with spin–orbit coupling", "program": "dft", "known_error": "In our tests on 11 semiconductors with no atom heavier than tellurium, r²SCAN's split-off energies were typically 5% under the measured ones (in Carrier and Wei, arXiv:cond-mat/0403409), while its gaps are usually too narrow, and its spin splittings have had only one test against measurement (Sakano et al., arXiv:1205.3005)."}, "notes": ["The bands, and so the gap, were made self-consistent with spin–orbit coupling, with no atom moved.", "The crystal has an inversion, which with time reversal keeps every level twofold, so no band's spins are split.", "Coordinates of k are in the reciprocal axes of the conventional cell."], "values": {"r²SCAN_gap_without_the_coupling_eV": 1.09, "r²SCAN_gap_with_the_coupling_eV": 1.08, "valence_top_at": "Γ", "conduction_bottom_at": "zone-boundary point k = (1, 0, 0)", "valence_spin_splitting_meV": 0, "valence_spin_splitting_coefficient_α_eV_Å": 0, "conduction_spin_splitting_meV": 0, "conduction_spin_splitting_coefficient_α_eV_Å": 0}, "structure": {"cell": {"a": 13.013, "b": 4.015, "c": 9.755, "beta": 124.55}, "sites": [["Li", "4i", 0.1483, 0, 0.4273], ["Sr", "4i", 0.3106, 0, 0.8564], ["Ga", "4i", 0.4638, 0, 0.3161], ["P", "4i", 0.0612, 0, 0.8464], ["P", "4i", 0.3362, 0, 0.419]], "relaxed_in": "r²SCAN", "starting_structure": "a calculated one from the Alexandria database"}, "ground_state": {"method": "r²SCAN", "program": "dft", "energy_above_hull_meV_per_atom": 59, "magnetic_order": "none"}, "notes_on_the_results": {"notes": ["Without the coupling, neither edge is a threefold level that lies clear of the other bands, so no split-off energy is given.", "The remaining notes are on the crystal's structure and ground state.", "The crystal lies 59 meV per atom above another structure of this formula, one from our own calculations in space group P2_1/c.", "At its size, the gap in r²SCAN is typically 20 to 40% too narrow, by our tests, and can be under half the real one."]}, "run_times": {"this_property": ["r²SCAN+SOC single point with band energies (10 atoms, 48 k-points, with a search for the band edges over many further k-points): 9 s on 16 vCPUs (Intel Xeon)."]}}